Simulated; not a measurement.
{"formula": "AgCrZrS4", "space_group": "Imma", "property": "magnetic ground state among collinear orders", "method": {"name": "r²SCAN", "program": "dft", "known_error": "On insulators without a U in our tests, it told rightly whether a magnet has a net moment or is an antiferromagnet in 124 of 135, missed measured ordered moments by 0.4 μB on average, and gave an order to 9 of 22 that really have none. Its competing phases and elements may have used one too. Put on one zero, their energies agreed within 0.13 meV per atom in nine of ten, but about one magnetic run in fifty ended in another state."}, "notes": ["The moments are spins alone, and a site's is that within a sphere whose radius is about 0.4 of its atom's shortest bond.", "A label such as S1 counts that element's sites, in the structure's order."], "caution": "Some of these results are doubtful; see the notes after them.", "structure": {"cell": {"a": 7.366, "b": 7.526, "c": 10.395}, "sites": [["Ag", "4e", 0, 0.25, 0.6388], ["Cr", "4c", 0.25, 0.25, 0.25], ["Zr", "4a", 0, 0, 0], ["S", "8h", 0, 0.0364, 0.2455], ["S", "8i", 0.2371, 0.25, 0.0138]], "relaxed_in": "r²SCAN", "starting_structure": "a calculated one from the Materials Project"}, "values": {"magnetic_order": "antiferromagnetic", "kind_of_order_is_decided_in_this_method": true, "net_moment_μB_per_formula_unit": 0.0, "site_moments_μB": {"Cr": [2.78, -2.78], "S1": [0.04, -0.04]}, "list_of_orders": [{"order": "the ground state's order (spins opposed in none of the Cr–Cr pairs at 3.68 Å and all at 6.42 Å)", "energy_meV_per_magnetic_atom": -8.5}, {"order": "spins opposed in none of the Cr–Cr pairs at 3.68 Å and half at 6.42 Å", "energy_meV_per_magnetic_atom": -4.5}, {"order": "parallel spins", "energy_meV_per_magnetic_atom": 0}, {"order": "spins opposed in half of the Cr–Cr pairs at 3.68 Å and half at 6.42 Å", "energy_meV_per_magnetic_atom": 4.1}, {"order": "spins opposed in all of the Cr–Cr pairs at 3.68 Å and none at 6.42 Å", "energy_meV_per_magnetic_atom": 14.6}]}, "ground_state": {"method": "r²SCAN", "program": "dft", "energy_above_hull_meV_per_atom": 6}, "notes_on_the_results": {"notes": ["By their coarse meshes of k-points, the list's energies can be several meV off.", "Learned potentials relaxed some other structures of this formula and put them higher, and DFT didn't calculate them, so one may still be lower.", "Spins are parallel out to 3.68 Å, and opposed in all of the Cr–Cr pairs at 6.42 Å and in none at 7.37 Å. The spins form alternating (001) layers, 5.2 Å apart.", "This is the lowest state found from nine collinear starts. The list's distances and energies, per Cr, are from rougher runs with fewer k-points, on the structure relaxed from parallel spins. With the full k-points, and relaxed only where that promised a gain, this state lies 8.4 meV per Cr below parallel spins. Relaxing this order promised next to no gain, so its structure is the one to which the parallel start relaxed. The list leaves out further states, from +17.4 up.", "Without a U, the gap in r²SCAN of a compound with moments on an open d shell can be several times too narrow."]}}